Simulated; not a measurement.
{"material": "amorphous Al₀.₉Si₀.₁O₁.₃₃N₀.₁₅ on GaN", "family": "amorphous insulators on GaN and silicon carbide", "design": {"channel": "GaN", "host": "Al", "guest": "Si", "share": 0.1, "nitrogen": 0.1}, "what": "one cell of amorphous Al₀.₉Si₀.₁O₁.₃₃N₀.₁₅", "formula": "Al45N7O67Si5", "method": "Quenched from the melt with the learned potential PET-MAD, which also gave the vibrations, and relaxed with its cell in r²SCAN (our DFT code). The gap with vibrations is from one snapshot, so its difference from the gap at rest is noisy. A gap is at Γ. It passes over one filled level for every 20 anions, and up to as many empty ones that are spread over fewer than ten atoms. Our DFT code is version 0.2.0, and VASP is version 6.6.1, in our patched build r10. PET-MAD gives forces in two ways, as the gradient of its energy and by a quicker direct prediction, which needn't agree with it. This cell was quenched with the gradient, and the glasses in the method's own check against measurements with the direct forces. The optical permittivity is from r²SCAN in VASP.", "check_against_measurements": {"summary": "Barriers for holes were compared with 18 photoemission values from three groups, mostly of simple oxides on GaN. A change of insulator within one group's values was 0.63 eV off, against 1.03 eV for predicting no change, but among the metal oxides alone it was hardly better than predicting no change. Barriers for electrons failed the same check (1.6 eV off, no better than no change), and oxynitrides, the interface's own dipole and the other properties are unchecked.", "properties": {"barrier for holes": {"bar": "missed, with an error in a change of 0.63 eV, where 0.5 was allowed and predicting no change gives 1.03", "least_change_taken_as_resolved": "0.65 eV"}}, "failed": {"barrier for electrons": "an error in a change of 1.63 eV, against a bar of 0.50 and 1.60 for predicting no change"}}, "known_limit": "Against 12 measured cases on GaN and SiC, ten of this method's conduction edges were within about 0.8 eV, as often high as low. MgO's was about 3 eV too low, and that of an oxide of Al and Ti 1.5 eV too high. So a change in the barrier for electrons between insulators was no better than predicting none.", "caveats": ["By our own rule, a cell is partly crystallised if its cations' strongest Bragg peak is over half a perfect crystal's. Glassy ones have 0.15 to 0.4 of it, and some lie between.", "The hybrid's gaps of these glasses can miss those of real films by about 2 eV either way. Silica's is 9.9 eV against a measured 8.9 (Afanas'ev and Stesmans, 2000), and MgO's barriers on GaN are 2.3 eV for holes and 0.1 for electrons, against a measured 1.2 and 2.8 (Supardan and colleagues, 2019)."], "quench_ps": 13.8, "partly_crystallised": false, "density_g_cm3": 2.92, "optical_permittivity_zz": 2.781, "gap_ev": {"r2scan": 4.247, "hse06": 5.279, "dielectric_dependent_pbe0": 7.048, "dielectric_dependent_pbe0_with_vibrations": 6.701}, "cations": {"Al": {"anions_around": 4.4, "median_bond_angstrom": 1.813}, "Si": {"anions_around": 4.0, "median_bond_angstrom": 1.642}}, "largest_force_left_ev_angstrom": 0.013, "structure_from_learned_potential": {"lattice_angstrom": [[11.291, 0.0, 0.0], [0.0, 11.291, 0.0], [0.0, 0.0, 11.291]], "sites_fractional": [["O", 0.9821, 0.8511, 0.7958], ["O", 0.7822, 0.6806, 0.7889], ["Si", 0.8257, 0.4419, 0.2259], ["O", 0.7574, 0.3206, 0.4871], ["Al", 0.3501, 0.4879, 0.1054], ["O", 0.3892, 0.5726, 0.9802], ["O", 0.9271, 0.9754, 0.2385], ["Al", 0.5647, 0.4684, 0.6597], ["Al", 0.5188, 0.1326, 0.6214], ["O", 0.3375, 0.6361, 0.5046], ["O", 0.7074, 0.5052, 0.3036], ["O", 0.4286, 0.4701, 0.7514], ["Al", 0.0907, 0.4856, 0.21], ["Al", 0.7377, 0.7536, 0.4627], ["O", 0.8681, 0.0588, 0.8452], ["Al", 0.0032, 0.8727, 0.1333], ["O", 0.2944, 0.9542, 0.854], ["Si", 0.728, 0.4001, 0.8612], ["O", 0.5448, 0.4611, 0.5013], ["Al", 0.1246, 0.2493, 0.4295], ["O", 0.864, 0.4434, 0.8853], ["O", 0.9035, 0.9768, 0.6034], ["O", 0.7534, 0.3863, 0.1177], ["Al", 0.9047, 0.7373, 0.8713], ["O", 0.6023, 0.2981, 0.3024], ["O", 0.0949, 0.9269, 0.439], ["Al", 0.2883, 0.6134, 0.3488], ["O", 0.0965, 0.2262, 0.0813], ["N", 0.1231, 0.0413, 0.6573], ["N", 0.5592, 0.1963, 0.0838], ["O", 0.113, 0.3608, 0.5466], ["Al", 0.589, 0.6184, 0.257], ["Al", 0.6015, 0.1501, 0.3512], ["O", 0.0913, 0.7569, 0.5798], ["O", 0.7876, 0.7587, 0.2333], ["O", 0.6219, 0.4422, 0.9432], ["Al", 0.1896, 0.2417, 0.2072], ["Al", 0.4124, 0.3152, 0.7673], ["O", 0.4448, 0.595, 0.3192], ["O", 0.252, 0.149, 0.4691], ["Al", 0.8573, 0.552, 0.7456], ["O", 0.6116, 0.6931, 0.4004], ["Al", 0.6075, 0.3398, 0.1464], ["Si", 0.8965, 0.6784, 0.2845], ["O", 0.2939, 0.3469, 0.0554], ["O", 0.988, 0.6123, 0.8329], ["Al", 0.0609, 0.0072, 0.3114], ["O", 0.0825, 0.4536, 0.0498], ["Al", 0.3878, 0.2126, 0.0742], ["O", 0.6923, 0.8496, 0.9367], ["Al", 0.4101, 0.6112, 0.8263], ["O", 0.2766, 0.2749, 0.7096], ["Al", 0.1784, 0.3927, 0.6915], ["Al", 0.5804, 0.1981, 0.9254], ["O", 0.1183, 0.5942, 0.4101], ["O", 0.3901, 0.0647, 0.684], ["O", 0.3439, 0.2303, 0.2467], ["N", 0.9318, 0.5475, 0.2194], ["O", 0.4984, 0.1442, 0.4669], ["Al", 0.5553, 0.574, 0.0013], ["Al", 0.0694, 0.5163, 0.5381], ["O", 0.9764, 0.1828, 0.4758], ["O", 0.6929, 0.9467, 0.155], ["O", 0.2405, 0.7627, 0.3299], ["O", 0.1758, 0.5467, 0.6515], ["Al", 0.6473, 0.401, 0.4077], ["Al", 0.494, 0.6178, 0.4827], ["O", 0.293, 0.8688, 0.5938], ["N", 0.5325, 0.8655, 0.7622], ["O", 0.1121, 0.3975, 0.8362], ["Al", 0.7361, 0.8015, 0.0822], ["Si", 0.2728, 0.8781, 0.2464], ["O", 0.622, 0.6726, 0.1095], ["Al", 0.9776, 0.1166, 0.6219], ["Al", 0.0967, 0.762, 0.4125], ["Al", 0.3445, 0.9474, 0.0058], ["N", 0.7213, 0.4453, 0.7155], ["O", 0.754, 0.115, 0.3431], ["O", 0.6752, 0.0755, 0.6342], ["O", 0.7182, 0.8016, 0.6117], ["Si", 0.5878, 0.9276, 0.882], ["O", 0.5341, 0.2799, 0.678], ["O", 0.014, 0.7616, 0.2682], ["Al", 0.1589, 0.3173, 0.9676], ["Al", 0.1506, 0.0944, 0.0131], ["O", 0.871, 0.6792, 0.4282], ["Al", 0.3725, 0.118, 0.3567], ["Al", 0.7599, 0.132, 0.7713], ["O", 0.325, 0.7186, 0.7555], ["O", 0.4347, 0.2428, 0.9006], ["O", 0.9276, 0.4867, 0.6156], ["Al", 0.0355, 0.8928, 0.6541], ["O", 0.8856, 0.3346, 0.2961], ["N", 0.2966, 0.0819, 0.0732], ["O", 0.5031, 0.9581, 0.0015], ["O", 0.6282, 0.0667, 0.8565], ["O", 0.0491, 0.98, 0.0139], ["O", 0.1344, 0.3603, 0.3], ["O", 0.1715, 0.1749, 0.8809], ["O", 0.1087, 0.1479, 0.3011], ["Al", 0.6292, 0.7308, 0.7372], ["Al", 0.0123, 0.4876, 0.918], ["Al", 0.826, 0.3591, 0.6214], ["O", 0.557, 0.6301, 0.6328], ["Al", 0.9371, 0.9477, 0.9144], ["O", 0.7143, 0.257, 0.8649], ["O", 0.1416, 0.9247, 0.2038], ["O", 0.5577, 0.6494, 0.8616], ["O", 0.314, 0.9713, 0.349], ["N", 0.8981, 0.8096, 0.0187], ["O", 0.5127, 0.0549, 0.2706], ["O", 0.243, 0.5448, 0.2078], ["Al", 0.78, 0.9635, 0.2842], ["Al", 0.3758, 0.8886, 0.7298], ["O", 0.508, 0.4659, 0.1373], ["O", 0.8709, 0.2216, 0.6814], ["Al", 0.8509, 0.2269, 0.394], ["Al", 0.245, 0.6995, 0.6209], ["Al", 0.2465, 0.1044, 0.759], ["Al", 0.752, 0.9502, 0.5774], ["Al", 0.5662, 0.0356, 0.1278], ["Al", 0.2231, 0.996, 0.5224], ["O", 0.7458, 0.9072, 0.4242], ["O", 0.3416, 0.8434, 0.1276]]}, "structure_after_r2scan": {"lattice_angstrom": [[11.177, 0.067, 0.086], [0.067, 11.477, 0.007], [0.086, 0.007, 11.193]], "sites_fractional": [["O", 0.9813, 0.8502, 0.7928], ["O", 0.7819, 0.6789, 0.7917], ["Si", 0.8264, 0.441, 0.2238], ["O", 0.7573, 0.3254, 0.4851], ["Al", 0.3458, 0.4786, 0.1034], ["O", 0.3805, 0.5658, 0.9785], ["O", 0.9261, 0.9734, 0.2374], ["Al", 0.5691, 0.486, 0.6628], ["Al", 0.5169, 0.1264, 0.6282], ["O", 0.3392, 0.6386, 0.5024], ["O", 0.7096, 0.5069, 0.305], ["O", 0.4316, 0.4703, 0.7498], ["Al", 0.094, 0.4805, 0.2133], ["Al", 0.7471, 0.7588, 0.4684], ["O", 0.8682, 0.0574, 0.8401], ["Al", 0.0053, 0.8724, 0.1301], ["O", 0.2917, 0.9252, 0.8758], ["Si", 0.729, 0.3984, 0.8613], ["O", 0.5456, 0.4686, 0.5059], ["Al", 0.1258, 0.2477, 0.4256], ["O", 0.8662, 0.4416, 0.8833], ["O", 0.9046, 0.9793, 0.6005], ["O", 0.7513, 0.3898, 0.1157], ["Al", 0.9064, 0.7371, 0.8701], ["O", 0.599, 0.3018, 0.3049], ["O", 0.0896, 0.9235, 0.4381], ["Al", 0.2967, 0.6174, 0.3449], ["O", 0.0904, 0.2192, 0.0742], ["N", 0.1208, 0.0443, 0.6535], ["N", 0.563, 0.1945, 0.0852], ["O", 0.1146, 0.3611, 0.5427], ["Al", 0.6112, 0.639, 0.2611], ["Al", 0.5976, 0.1567, 0.3547], ["O", 0.0892, 0.7569, 0.5791], ["O", 0.7746, 0.7341, 0.2302], ["O", 0.62, 0.4431, 0.9407], ["Al", 0.1894, 0.2325, 0.1983], ["Al", 0.4174, 0.3174, 0.7677], ["O", 0.4581, 0.6069, 0.3162], ["O", 0.2495, 0.1474, 0.4722], ["Al", 0.8578, 0.5514, 0.7477], ["O", 0.6207, 0.699, 0.4102], ["Al", 0.6056, 0.3394, 0.1459], ["Si", 0.8978, 0.6737, 0.2786], ["O", 0.2865, 0.3392, 0.0613], ["O", 0.9893, 0.611, 0.8353], ["Al", 0.0593, 0.0062, 0.3104], ["O", 0.084, 0.4499, 0.0502], ["Al", 0.3895, 0.2108, 0.0758], ["O", 0.6926, 0.8535, 0.9329], ["Al", 0.4055, 0.6093, 0.8273], ["O", 0.282, 0.2823, 0.7012], ["Al", 0.1796, 0.3967, 0.6866], ["Al", 0.5799, 0.2005, 0.9238], ["O", 0.1154, 0.5933, 0.4061], ["O", 0.384, 0.0648, 0.693], ["O", 0.3444, 0.2248, 0.2481], ["N", 0.9347, 0.5426, 0.2205], ["O", 0.4946, 0.1441, 0.4725], ["Al", 0.549, 0.5699, 0.0033], ["Al", 0.0695, 0.5144, 0.5334], ["O", 0.9755, 0.1858, 0.4738], ["O", 0.6942, 0.9422, 0.1594], ["O", 0.237, 0.7618, 0.333], ["O", 0.1749, 0.5464, 0.6468], ["Al", 0.6443, 0.4052, 0.4072], ["Al", 0.4977, 0.6242, 0.482], ["O", 0.2876, 0.8688, 0.6006], ["N", 0.5289, 0.8686, 0.7633], ["O", 0.1145, 0.3963, 0.8342], ["Al", 0.7336, 0.7999, 0.0786], ["Si", 0.2735, 0.8773, 0.2557], ["O", 0.6167, 0.6724, 0.1031], ["Al", 0.975, 0.1173, 0.6193], ["Al", 0.0862, 0.7571, 0.4114], ["Al", 0.3467, 0.9451, 0.0178], ["N", 0.7218, 0.4471, 0.7159], ["O", 0.752, 0.12, 0.3449], ["O", 0.6761, 0.0745, 0.6333], ["O", 0.7245, 0.8061, 0.6171], ["Si", 0.5857, 0.9323, 0.881], ["O", 0.5402, 0.2657, 0.6883], ["O", 0.0117, 0.7596, 0.2563], ["Al", 0.1555, 0.3131, 0.966], ["Al", 0.1515, 0.0908, 0.0023], ["O", 0.8839, 0.6895, 0.4262], ["Al", 0.3709, 0.1167, 0.3603], ["Al", 0.7588, 0.1339, 0.7696], ["O", 0.321, 0.7131, 0.7543], ["O", 0.433, 0.2499, 0.906], ["O", 0.9271, 0.4874, 0.6131], ["Al", 0.0368, 0.8953, 0.6506], ["O", 0.8858, 0.3308, 0.2885], ["N", 0.2939, 0.0841, 0.0752], ["O", 0.5057, 0.9629, 0.0057], ["O", 0.6265, 0.0696, 0.855], ["O", 0.0478, 0.9793, 0.0107], ["O", 0.1351, 0.3524, 0.2952], ["O", 0.1754, 0.1755, 0.8725], ["O", 0.1105, 0.1429, 0.2993], ["Al", 0.6286, 0.7358, 0.743], ["Al", 0.0142, 0.4869, 0.9186], ["Al", 0.8265, 0.3609, 0.6195], ["O", 0.5589, 0.6394, 0.6342], ["Al", 0.9346, 0.9465, 0.912], ["O", 0.7177, 0.2574, 0.867], ["O", 0.1442, 0.9227, 0.2038], ["O", 0.5525, 0.6489, 0.863], ["O", 0.3124, 0.9694, 0.3604], ["N", 0.8976, 0.8104, 0.0185], ["O", 0.5144, 0.0567, 0.275], ["O", 0.2462, 0.5416, 0.2113], ["Al", 0.7786, 0.9747, 0.2868], ["Al", 0.3661, 0.8818, 0.742], ["O", 0.5004, 0.4558, 0.1312], ["O", 0.8688, 0.2236, 0.6795], ["Al", 0.8503, 0.2304, 0.3923], ["Al", 0.2424, 0.6997, 0.6192], ["Al", 0.2407, 0.1265, 0.7354], ["Al", 0.7533, 0.9514, 0.5788], ["Al", 0.5694, 0.0365, 0.1304], ["Al", 0.2227, 0.9912, 0.5177], ["O", 0.7497, 0.9084, 0.4237], ["O", 0.3557, 0.8478, 0.1428]]}, "run_times": ["r²SCAN and HSE06 on the channel's crystal in our DFT code (4 atoms): 11 s on 16 vCPUs (Intel Xeon).", "melt and quench of the insulator on the channel with PET-MAD, 10 runs (303 atoms): 1,442 to 3,400 s each on 16 vCPUs (AMD EPYC).", "r²SCAN relaxation of the stack in our DFT code, 10 runs (393 atoms): 274 to 1,397 s each on 16 vCPUs (AMD EPYC, Intel Xeon).", "melt, quench and vibrations of the glass with PET-MAD, on its energy's gradient, 6 runs (124 atoms): 4,010 to 4,184 s each on 4 vCPUs (AMD EPYC).", "r²SCAN relaxation of the glass in our DFT code, 6 runs (124 atoms): 104 to 525 s each on 16 vCPUs (AMD EPYC, Intel Xeon).", "levels of the glass in our DFT code, once with HSE06 and twice with dielectric-dependent PBE0, 6 runs (124 atoms): 136 to 225 s each on 16 vCPUs (AMD EPYC, Intel Xeon)."]}